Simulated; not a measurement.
{"formula": "AgBiFe2O6(O2)", "space_group": "P1", "property": "band gap", "method": {"name": "HSE06, without phonons or spin–orbit coupling, but for the values that name the coupling", "program": "dft", "known_error": "In our tests on 44 magnetic insulators of 3d metals, HSE06 missed the measured gap, mostly an edge of absorption, by 0.7 eV on average, and was usually too wide."}, "notes": ["Those differ slightly, which adds to the error of any difference between the runs, and can by itself fail a check.", "Whether the gap is direct is judged in the zone of the magnetic cell, which is twice as large as the crystal's primitive cell and folds its bands.", "HSE06 can hold up moments and open a false gap in a compound that is really a metal, as many with one d electron or a mixed valence are.", "That is with the moments along c, and is only an estimate, since a magnet's band edges may be other states in the two methods.", "The remaining notes are on the crystal's structure and ground state.", "r²SCAN+U can choose the wrong magnetic order, or give one to a crystal that really has none."], "structure": {"cell": {"a": 5.176, "b": 5.337, "c": 6.199, "alpha": 68.15, "beta": 79.24, "gamma": 85.45}, "sites": [["Ag", "1a", 0, 0, 0], ["Bi", "1a", 0.7202, 0.2356, 0.4101], ["Fe", "1a", 0.1661, 0.7362, 0.5416], ["Fe", "1a", 0.6193, 0.585, 0.7795], ["O", "1a", 0.0857, 0.0571, 0.2833], ["O", "1a", 0.3254, 0.7204, 0.0362], ["O", "1a", 0.3332, 0.4316, 0.7141], ["O", "1a", 0.4097, 0.6599, 0.2328], ["O", "1a", 0.4415, 0.907, 0.5714], ["O", "1a", 0.7088, 0.2727, 0.0322], ["O", "1a", 0.8848, 0.8774, 0.7515], ["O", "1a", 0.8933, 0.5498, 0.5281]], "relaxed_in": "r²SCAN+U (U = 2.5 eV on Fe)", "starting_structure": "a calculated one from the Alexandria database"}, "values": {"band_gap_eV": 0.83, "gap_type": "indirect", "least_direct_gap_eV": 0.95, "band_gap_with_spin_orbit_eV": 0.81, "sizes_of_the_largest_moments_within_atomic_spheres_μB": {"Fe": 3.86, "O": 0.35}}, "ground_state": {"method": "r²SCAN+U", "program": "dft", "energy_above_hull_meV_per_atom": 156, "band_gap_eV": 0.27, "band_gap_with_spin_orbit_eV": 0.25, "magnetic_order": "antiferromagnetic"}, "notes_on_the_results": {"notes": ["The gap with spin–orbit coupling is HSE06's, less the 0.02 eV that the coupling takes from the gap in r²SCAN+U on this structure.", "The coupling changes the ground state's gap, and its direct gaps on average, by so little that the bands are taken not to be inverted by it."]}, "run_times": {"this_property": ["HSE06 single point with band energies, 5 runs (24 atoms, 24 k-points, spin-polarised): from 2.5 min (bands at 7 k-points) to 6.9 min (bands at 15 k-points) on 16 vCPUs, summing to 21 min.", "PBEsol+U single point, 2 runs (24 atoms, 12 k-points, spin-polarised): 16 s each on 4 vCPUs (AMD EPYC).", "PBEsol+U search for the lowest filling of the orbitals (24 atoms, 12 k-points, spin-polarised, light settings): 28 s on 4 vCPUs (AMD EPYC).", "HSE06 single point with band energies (24 atoms, 24 k-points, bands at 7 k-points, spin-polarised): 10 min on 16 vCPUs (AMD EPYC).", "Together these used 8.4 vCPU-hours."]}}